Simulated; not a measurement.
{"formula": "K2NaGaAs2", "space_group": "Ibam", "property": "dielectric response", "method": {"name": "r²SCAN perturbation theory for the field, and r²SCAN+rVV10 finite displacements for the vibrations, at 0 K", "program": "dft", "known_error": "In our tests against measurements, in r²SCAN, electronic permittivities of main-group and closed-shell compounds were typically 4% too high (65 crystals), and static ones under 20 were 4% off (85, mostly measured at room temperature)."}, "notes": ["In our tests on crystals that have gaps under 1.5 eV and no Pb or Bi, the electronic permittivity was up to 40% off.", "The indices and the reflectance, at normal incidence, hold well below the gap and above the vibrations, and the polarisability is by Clausius and Mossotti's relation. A single permittivity is a mean over directions, and the single index and the reflectance follow from the mean electronic permittivity. The principal indices are listed lowest first, and the birefringence is their spread.", "Tensors have x along a and y in the plane of a and b, and a Born tensor is that of the atom at its site's listed position, with a row for each direction of the field.", "The listed frequencies are harmonic, at Γ and transverse, with each degenerate set given once. Stability away from Γ wasn't calculated.", "The remaining notes are on the crystal's structure and ground state.", "The gap in r²SCAN+rVV10 is typically 20 to 30% too narrow, by our tests."], "caution": "Some of these results are doubtful; see the notes after them.", "structure": {"cell": {"a": 6.671, "b": 14.743, "c": 6.535}, "sites": [["K", "8j", 0.2401, 0.1727, 0], ["Na", "4a", 0, 0, 0.25], ["Ga", "4b", 0.5, 0, 0.25], ["As", "8j", 0.2032, 0.4046, 0]], "relaxed_in": "r²SCAN+rVV10", "starting_structure": "a measured one from the Crystallography Open Database"}, "values": {"static_permittivity": 11.5, "electronic_permittivity": 6.46, "ionic_permittivity": 5.01, "refractive_index": 2.54, "principal_refractive_indices": [2.337, 2.504, 2.764], "birefringence": 0.427, "reflectance_below_the_gap": 0.189, "electronic_polarisability_Å3_per_formula_unit": 24.8, "static_permittivity_tensor": [[10.2, 0, 0], [0, 9.22, 0], [0, 0, 15.0]], "electronic_permittivity_tensor": [[6.27, 0, 0], [0, 5.46, 0], [0, 0, 7.64]], "born_charges_e": [{"site": "K", "mean": 1.12, "tensor": [[0.98, -0.28, 0], [-0.1, 1.31, 0], [0, 0, 1.07]]}, {"site": "Na", "mean": 0.8, "tensor": [[1.35, 0, 0], [0, 0.23, 0], [0, 0, 0.81]]}, {"site": "Ga", "mean": 2.02, "tensor": [[1.41, 0, 0], [0, 0.95, 0], [0, 0, 3.7]]}, {"site": "As", "mean": -2.53, "tensor": [[-2.37, 0.66, 0], [0.53, -1.9, 0], [0, 0, -3.33]]}], "infrared_active_frequencies_cm-1": [79, 90, 99, 114, 118, 131, 134, 145, 181, 190, 195, 225, 225], "permittivity_that_each_adds": [0.31, 0.75, 0.49, 0.09, 0.23, 0.09, 0.57, 0.19, 1.5, 0.01, 0.68, 0.1, 0.01], "other_optical_frequencies_cm-1": [80, 83, 92, 92, 95, 100, 107, 118, 125, 129, 140, 143, 148, 158, 165, 173, 185, 209, 217, 232], "highest_polar_longitudinal_frequency_cm-1": 233}, "ground_state": {"method": "r²SCAN+rVV10", "program": "dft", "energy_above_hull_meV_per_atom": 0, "magnetic_order": "none"}, "notes_on_the_results": {"notes": ["The least direct gap is only 1.44 eV in r²SCAN+rVV10, whose gaps are usually too narrow, so the electronic permittivity and the figures that grow with it may be too large. In our tests r²SCAN's ε∞ was 7% above measurement in GaAs, but 29% in Cu₂O, whose band edge has d states.", "Of the 5.01 that the ions add to the mean permittivity, 1.50 comes from the vibration at 181 cm⁻¹ (kinetic energy 39% As, 35% Ga and 26% Na), 0.75 from that at 90 cm⁻¹ (75% K, 13% As and 11% Ga) and 0.68 from that at 195 cm⁻¹ (39% As, 33% Ga and 27% Na). The lowest vibration that adds 0.1 or more is at 79 cm⁻¹ (57% K and 32% As), and adds 0.31. The polar vibrations' mean frequency, weighted by what each adds and taken over inverse squares, is 124 cm⁻¹.", "The lowest optical vibration's kinetic energy is 57% K and 32% As, and the highest one's 78% Na and 16% Ga.", "The structure's symmetry forbids piezoelectricity."]}, "run_times": {"this_property": ["r²SCAN+rVV10 finite-difference Γ-point phonons with their ground state (12 atoms, 75 k-points): 1.8 min on 16 vCPUs (Intel Xeon).", "r²SCAN DFPT permittivity and Born charges with their ground state (12 atoms, 75 k-points, further k-points of its own for the field's response): 4.5 min on 4 vCPUs (Intel Xeon Platinum 8488C).", "Together these used 47 vCPU-minutes."]}}